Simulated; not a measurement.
{"formula": "KGdTe4", "space_group": "P4/nbm", "property": "relaxed structure and formation energy", "method": {"name": "r²SCAN+rVV10", "program": "dft", "known_error": "On compounds with a large volume per atom in our tests, it missed measured formation enthalpies by 0.06 eV per atom and volumes by 1.7% on average. Its competing phases and elements may have used any of our builds. Put on one zero, their energies agreed within 0.13 meV per atom in nine of ten, but about one magnetic run in fifty ended in another state."}, "notes": ["A learned potential took the relaxation's first steps, and DFT finished it. No distortion of lower symmetry was looked for, except any that an order of spins or orbitals brings, so the crystal may be unstable against one.", "The values with spin–orbit coupling rest on a further run, with no atom moved and the spins started along c. All the others leave it out.", "The hull is built from a list of measured and predicted phases of these elements, in the same method. Most of those were relaxed by a learned potential and then loosely by DFT, which in a few left the potential's cell as it was.", "The formation energy is relative to bcc K, ferromagnetic hcp Gd and trigonal Te.", "Our list of phases has no other structure of this formula, so none was compared.", "Its gap is called direct or indirect in the zone of the magnetic cell, which is twice as large as the crystal's primitive cell and folds its bands.", "r²SCAN+rVV10 can choose the wrong magnetic order, or give one to a crystal that really has none."], "caution": "Some of these results are doubtful; see the notes after them.", "structure": {"origin_choice": 2, "cell": {"a": 6.85, "c": 8.642}, "sites": [["K", "2a", 0.25, 0.25, 0], ["Gd", "2b", 0.25, 0.25, 0.5], ["Te", "8m", 0.1056, 0.8944, 0.7147]], "relaxed_in": "r²SCAN+rVV10", "before_relaxation": {"source": "a measured one from the Crystallography Open Database", "space_group": "P4/nbm", "origin_choice": 2, "cell": {"a": 6.843, "c": 8.676}, "sites": [["K", "2a", 0.25, 0.25, 0], ["Gd", "2b", 0.25, 0.25, 0.5], ["Te", "8m", 0.1065, 0.8935, 0.7115]]}}, "values": {"formation_energy_eV_per_atom": -1.1, "energy_above_hull_meV_per_atom": 0, "cohesive_energy_eV_per_atom": 3.64, "band_gap_eV": 0.45, "gap_is_direct": false, "least_direct_gap_eV": 0.62, "density_g_per_cm3": 5.79, "volume_Å3_per_atom": 33.79, "magnetic_order": "antiferromagnetic", "kind_of_order_is_decided_in_this_method": true, "net_moment_μB_per_formula_unit": 0.0, "formation_energy_with_spin_orbit_eV_per_atom": -1.093, "band_gap_with_spin_orbit_eV": 0.4, "dimensions_of_bonding": 3, "is_polar": false, "nearest_neighbours_Å": {"Te–Te": 2.8, "Gd–Te": 3.22, "K–Te": 3.6}, "neighbours": {"K": "8 Te at 3.60 Å", "Gd": "8 Te at 3.22 Å [GdTe₈ square antiprism]", "Te": "1 Te at 2.80 Å, 2 Gd at 3.22 Å and 2 K at 3.60 Å"}, "lowest_mixture_of_other_formulas": [{"formula": "KGdTe2", "space_group": "R-3m", "share_of_atoms": 0.667, "formation_energy_eV_per_atom": -1.638, "structure_is_from": "the Materials Project"}, {"formula": "Te", "share_of_atoms": 0.333}], "energy_above_that_mixture_meV_per_atom": -8}, "measured": ["Measured at an unlisted temperature: a = 6.843 Å and c = 8.676 Å (Stöwe, Solid State Sciences 5, 765, 2003; COD 1535171). The relaxed volume is 0.2% smaller. In the measured cell, the relaxed fractional coordinates put every atom within 0.03 Å of its measured place.", "Measured: volume 33.85 Å³/atom (diffraction)."], "notes_on_the_results": {"notes": ["Through its 8 Te, Gd shares edges with 4 Gd. That count leaves out K.", "The relaxed crystal is itself among the listed phases, one from the Materials Project, and the Materials Project or the COD lists a sample in its space group.", "In r²SCAN+rVV10, a gap as narrow as this crystal's is often half the real one, or less."]}, "run_times": {"relaxation_and_ground_state": ["r²SCAN+rVV10 single point, 4 runs (12 atoms, spin-polarised): from 15 s (54 k-points, light settings) to 24 s (36 k-points) on 4 vCPUs (AMD EPYC), summing to 76 s.", "r²SCAN+rVV10 single point, 9 runs (spin-polarised): from 11 s (24 atoms, 3×3×3 k-mesh, light settings) to 28 s (24 atoms, 4×4×4 k-mesh) on 16 vCPUs (AMD EPYC), summing to 2.5 min.", "r²SCAN+rVV10 relaxation (12 atoms, 54 k-points, spin-polarised, 7 steps): 19 s on 16 vCPUs (AMD EPYC).", "r²SCAN+rVV10 single point with band energies, 5 runs (24 atoms, spin-polarised): from 23 s (16 k-points, bands at 11 k-points) to 1.8 min (4×4×4 k-mesh, bands at 45 k-points) on 16 vCPUs, summing to 4.4 min.", "r²SCAN+rVV10+SOC single point with band energies (24 atoms, 16 k-points, bands at 11 k-points): 9.2 min on 16 vCPUs (AMD EPYC).", "Together these used 4.5 vCPU-hours."]}}